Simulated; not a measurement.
{"formula": "AuSn2", "space_group": "Pbca", "property": "dilute substitutional solute", "of": {"solute": "P"}, "method": {"name": "r²SCAN supercell, relaxed in a fixed cell and corrected for its strain", "program": "dft", "known_error": "In pure non-magnetic metals, plain r²SCAN missed 22 measured heats of solution by 0.13 eV on average and up to 0.5, 32 changes of volume by 0.6 Å³ and up to 3.8, with transition metals' the worst, and 18 bindings with a vacancy by 0.07 eV and up to 0.2, and all three heats at saturation were 0.3 to 0.7 eV too high; no compound was checked."}, "notes": ["One atom of P took the place of one of Sn or Au in a supercell of 48 atoms that repeats every 9.9 Å, and the atoms were relaxed in the fixed cell. Each of three unlike sites was calculated.", "An element's sites are numbered in the order in which the structure lists them.", "The values leave out spin–orbit coupling.", "The remaining notes are on the crystal's structure and ground state.", "r²SCAN puts grey tin, the reference for Sn, about 0.1 eV per atom too far below white tin, the metal (against the real difference in Mehl et al., arXiv:2010.07168). So a metal's formation energy can be about 0.1 eV too high for each Sn atom, as our fit to measured intermetallics also finds, with a wide scatter. That changes its energy above the hull only where elemental Sn is a competing phase."], "structure": {"cell": {"a": 6.95, "b": 7.069, "c": 12.042}, "sites": [["Au", "8c", 0.0105, 0.1179, 0.1188], ["Sn", "8c", 0.1283, 0.0179, 0.6732], ["Sn", "8c", 0.1452, 0.259, 0.412]], "relaxed_in": "r²SCAN", "starting_structure": "a measured one from the Crystallography Open Database"}, "values": {"replaces": "Sn", "site": ["Sn", "8c", 0.1452, 0.259, 0.412], "heat_of_solution_from_its_element_eV": 0.54, "chemical_potential_of_the_replaced_atom_for_that_heat_from_its_element_eV": 0.0, "heat_of_solution_at_saturation_eV": 0.65, "change_of_volume_Å3_per_solute_atom": -9.9}, "ground_state": {"method": "r²SCAN", "program": "dft", "energy_above_hull_meV_per_atom": 8, "magnetic_order": "none"}, "notes_on_the_results": {"notes": ["Its heat of solution on Sn2 is 0.54 eV, counted from black P (space group Cmce; measured enthalpies usually start from red P or else from white P, which lies higher). That is for the growth of the host that favours the solute most, with a chemical potential, counted from the element at 0 K, of 0.00 eV for Sn, in equilibrium with elemental Sn. The heat would be 0.57 eV on Sn1 and 0.83 eV on Au, in the growth that favours each. At saturation the heat on Sn2 is 0.65 eV, with chemical potentials, counted from the elements at 0 K, of −0.11 eV for P and 0.00 eV for Sn, in equilibrium with elemental Sn and solid SnP from our own calculations. That heat depends on how stable solid SnP really is, for which only a predicted structure was used. The higher the heat at saturation, the less dissolves.", "With the P on Sn2, relaxing moves the nearest atoms: 3 Au by 0.06 to 0.22 Å inwards; 2 Sn by 0.08 to 0.29 Å inwards. The P ends 0.14 Å off the site, and as nearest neighbours has 3 Au at 2.57 to 2.62 Å and 2 Sn at 2.66 to 3.11 Å. By the cell's stress and the host's bulk modulus, each atom of P would shrink the crystal by 9.9 Å³, or 40% of a mean atom's volume. For the fixed cell's strain, 0.01 eV has been taken off its energy there. This state has no moments, and no run started with one on the solute.", "On Sn1 the P would change the volume by −9.3 Å³, and has 3 Au at 2.56 to 2.59 Å and 2 Sn at 2.66 to 3.28 Å. On Au it would change the volume by +5.2 Å³, ends 0.54 Å off the site, and has 5 Sn at 2.56 to 3.01 Å.", "No site between the atoms was calculated. Each cell was relaxed again after the P had been pushed 0.3 Å off its place, so that no symmetry could hold it. That gained no more than 0.02 eV. A lower form may still have been missed. Zero-point motion and the entropy of vibrations are left out."]}, "run_times": {"this_property": ["Choice of a supercell: 2 s on 16 vCPUs (AMD EPYC).", "r²SCAN single point, 9 runs: from 42 s (24 atoms, 288 k-points) to 6.4 min (48 atoms, 144 k-points) on 16 vCPUs, summing to 31 min.", "r²SCAN relaxation in a fixed cell, 9 runs (48 atoms, 16 k-points): from 50 s (5 steps) to 3.1 min (9 steps) on 16 vCPUs, summing to 13 min.", "Together these used 12 vCPU-hours.", "Its runs, timed or not, include those on the perfect crystal, but not any shared ones behind its elements' energies and its competing phases."]}}